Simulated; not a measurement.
{"formula": "RuRhSi2", "space_group": "Cm", "property": "plasma frequency and Fermi velocity", "method": {"name": "r²SCAN", "program": "The DFT code and BoltzTraP2 26.3.1", "known_error": "In our tests on 28 metals, its plasma frequencies missed the measured ones by 13% in the median and were mostly too high, most of all in the magnets Fe and FeSn, at 1.7 and 2.6 times the measured."}, "notes": ["BoltzTraP2 interpolated the bands from 1214 irreducible k-points. The sums over the Fermi surface are at 300 K, without spin–orbit coupling. The plasma frequency is Drude's, unscreened. All electrons are taken to have one mean free path λ, which isn't calculated. Correlations that make electrons heavier are left out."], "values": {"plasma_frequency_eV": 4.09, "rms_fermi_velocity_1e5_m_per_s": 5.35, "resistivity_times_mean_free_path_1e-16_ohm_m2": 16.5, "lowest_plasma_frequency_eV": 2.73, "highest_plasma_frequency_eV": 4.88, "resistivity_times_mean_free_path_along_best_axis_1e-16_ohm_m2": 11.5, "resistivity_times_mean_free_path_along_worst_axis_1e-16_ohm_m2": 31.4}, "structure": {"cell": {"a": 8.74, "b": 2.872, "c": 4.196, "beta": 104.03}, "sites": [["Ru", "2a", 0, 0, 0], ["Rh", "2a", 0.2271, 0, 0.5985], ["Si", "2a", 0.4863, 0, 0.4826], ["Si", "2a", 0.7353, 0, 0.1081]], "relaxed_in": "r²SCAN", "starting_structure": "a calculated one from the Alexandria database"}, "ground_state": {"method": "r²SCAN", "program": "dft", "energy_above_hull_meV_per_atom": 81, "magnetic_order": "none"}, "notes_on_the_results": {"notes": ["The plasma frequency is 4.88 eV along b, 4.34 at 22° from c and 2.73 at 9° from [101], with a root mean square of 4.09. On their own k-mesh, these sums have 0.29 states per eV and atom at the Fermi level.", "The resistivity times λ is 11.5 × 10⁻¹⁶ Ω m² along b, 16.1 at 26° from [10−1] and 31.4 at 14° from [101], with a harmonic mean of 16.5."]}, "run_times": {"this_property": ["r²SCAN single point with band energies, 2 runs (4 atoms, 960 k-points): 14 s (bands at 429 k-points) and 21 s (bands at 320 k-points) on 4 vCPUs (AMD EPYC).", "r²SCAN single point with band energies (4 atoms, 960 k-points, bands at 1,214 k-points): 6 s on 16 vCPUs (AMD EPYC).", "BoltzTraP2, band interpolation and Boltzmann transport, 2 runs (4 atoms): 5 s (2 bands, 429 irreducible k-points) and 8 s (3 bands, 1,214 irreducible k-points) on 4 vCPUs (AMD EPYC).", "Together these used 4.8 vCPU-minutes."]}}